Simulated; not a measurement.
{"formula": "Bi4SnTe7", "space_group": "P-3m1", "property": "point defect", "of": {"defect": "Te vacancy", "site": ["Te", "2d", "1/3", "2/3", 0.6523]}, "method": {"name": "HSE06 supercell at one k-point, with the atoms held where r²SCAN+rVV10 left them after a search in PBEsol, and corrected for its size", "program": "VASP 6.6.1, with our DFT code for the band gap and the permittivities, and pydefect 0.10.1 for the correction", "known_error": "Seven anion vacancies' levels were 0.5 eV from measured ones on average."}, "notes": ["The remaining notes are on the crystal's structure and ground state.", "Without spin–orbit coupling, the gap in r²SCAN+rVV10 of a compound of Pb, Bi or Po can be far wider than the real one, as it is in PbTe and Bi₂Te₃.", "With spin–orbit coupling a gap in r²SCAN+rVV10 is usually too narrow, so it needn't be nearer the real one than the gap without."], "caution": "Some of these results are doubtful; see the notes after them.", "structure": {"cell": {"a": 4.407, "c": 24.574}, "sites": [["Bi", "2d", "1/3", "2/3", 0.159], ["Bi", "2d", "1/3", "2/3", 0.4172], ["Sn", "1a", 0, 0, 0], ["Te", "1b", 0, 0, 0.5], ["Te", "2c", 0, 0, 0.2281], ["Te", "2d", "1/3", "2/3", 0.6523], ["Te", "2d", "1/3", "2/3", 0.9246]], "relaxed_in": "r²SCAN+rVV10", "starting_structure": "a calculated one from the Materials Project"}, "values": {"host_band_gap_eV": 0.81, "stable_charges": [2, 0], "further_charges_may_be_stable": true, "transition_levels": [{"charges": "+2/0", "above_valence_band_eV": 0.51, "below_conduction_band_eV": 0.3}]}, "ground_state": {"method": "r²SCAN+rVV10", "program": "our DFT code", "energy_above_hull_meV_per_atom": 1, "magnetic_order": "none"}, "notes_on_the_results": {"notes": ["Charges from +2 to 0 were calculated, in a supercell of 84 atoms whose images lie 11.7 Å apart. There, at one mean-value k-point, away from Γ, VASP relaxed nine defect structures with PBEsol, and then, with r²SCAN+rVV10, the best at each charge that the defect held. A relaxation stops, often at its first step in the second functional, once it is predicted to gain under 4 meV more in the first or 8 meV in the second, and that gain is counted. One that runs out of steps may have up to 50 meV left. The size correction (after Kumagai and Oba) uses a static permittivity taken as 29 to 148 by axis. In our DFT code's perturbation theory with r²SCAN a polar vibration is too near zero in frequency to fix the permittivity, and that vibration is taken as real and very soft. Of three sites it is on the one that is lowest at a charge of +2, by 0.17 and 0.31 eV in PBEsol. Its other charges were started only there, and on another site its levels may differ. Of the four sites that Te has, only three were calculated.", "VASP then ran HSE06 on three of the defect's structures and on the perfect cell, with the atoms held. Those are the states that were stable in r²SCAN or might become so, and the hybrid hasn't tested any other charge. The valence-band top is the perfect cell's highest level, moved by r²SCAN's step from its k-point to the true top, and the gap of 0.8 eV is HSE06's by our DFT code. Spin–orbit coupling is left out, and may narrow that gap by up to about 1 eV.", "As the Fermi level rises through the gap, the defect's charge goes from +2 to 0. (+2/0) lies 0.51 eV above the valence-band top and 0.30 eV below the conduction-band bottom. It takes more than one electron at once (negative U), and there the charge +1 lies 0.10 eV higher. No negative state was found to be stable in the gap.", "Counting from the valence-band top, the study from r²SCAN+rVV10's energies, in the same gap, has (+2/0) at 0.40 eV. Not all of that study's levels are settled.", "At a charge of +2, its 3 nearest Bi (at first 3.06 Å away) move about 0.25 Å outwards. At a charge of 0, its 3 nearest Bi (at first 3.06 Å away) move by up to 0.2 Å inwards.", "No run was made at a negative charge, since the search stops where PBEsol shows no level of the defect's own for more electrons, so such a state isn't ruled out. Not every starting structure settled in the search for a distortion that traps an electron at a charge of +2, so a lower state at a charge of +1 may have been missed.", "The remaining notes are on the crystal's structure and ground state.", "Spin–orbit coupling takes the ground state's density of states at the Fermi level from 0.00 to 0.03 per eV per atom."]}, "run_times": {"this_property": ["Our DFT code, r²SCAN single point, 2 runs (12 atoms): 9 s (25 k-points) and 14 s (144 k-points) on 4 vCPUs (AMD EPYC).", "Our DFT code, r²SCAN single point with band energies (12 atoms, 98 k-points, bands at 39 k-points): 11 s on 16 vCPUs (AMD EPYC).", "Our DFT code, r²SCAN single point with band energies, 2 runs (12 atoms, 98 k-points): 14 s (bands at 3 k-points) and 14 s (bands at 4 k-points) on 4 vCPUs (AMD EPYC).", "Our DFT code, HSE06 single point with band energies (12 atoms, 36 k-points, bands at 5 k-points): 2.5 min on 16 vCPUs (AMD EPYC).", "Our DFT code, r²SCAN DFPT Γ-point phonons, permittivity and Born charges with their ground state (12 atoms, 144 k-points, 288-point k-mesh for the density and further k-points of its own for the field's response): 5.6 min on 16 vCPUs (AMD EPYC).", "pydefect, finite-size charge corrections, 10 runs: 2 to 4 s each on 4 vCPUs, summing to 30 s.", "Its runs, timed or not, include those on the perfect crystal, and the semilocal search for the defect's structures."]}}